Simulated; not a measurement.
{"formula": "MgZn4S5", "space_group": "P3m1", "property": "point defect", "of": {"defect": "Li on Mg's site", "site": ["Mg", "1a", 0, 0, 0]}, "method": {"name": "DD-RSH-CAM supercell at one k-point, with the atoms held where r²SCAN left them after a search in PBEsol, and corrected for its size", "program": "VASP 6.6.1, with our DFT code for the band gap and the permittivities, and pydefect 0.10.1 for the correction", "known_error": "Four deep acceptors' levels were 0.4 to 1.2 eV deeper than measured."}, "notes": ["VASP then ran DD-RSH-CAM on four of the defect's structures and on the perfect cell, with the atoms held. Those are the states that were stable in r²SCAN or might become so, and the hybrid hasn't tested any other charge. The valence-band top is the perfect cell's highest level, moved by r²SCAN's step from its k-point to the true top, and the gap of 4.3 eV is DD-RSH-CAM's by our DFT code. DD-RSH-CAM's share of exact exchange falls from 100% at short range to 20% at long range, which is the inverse of the crystal's electronic permittivity, and is half way between at 0.4 Å.", "The exact exchange is cut off at 9.5 Å, the radius of a sphere of the supercell's volume, but the nearest images lie only 11.5 Å apart. A bond's or an ion's electrons spread over an Å or two, so they partly exchange with their own copies, which lowers the valence band, and can put a level in DD-RSH-CAM too high in the gap by perhaps 0.2 eV.", "The remaining notes are on the crystal's structure and ground state.", "The gap in r²SCAN is typically 20 to 30% too narrow, by our tests."], "caution": "Some of these results are doubtful; see the notes after them.", "values": {"stable_charges": null, "transition_levels": null}, "structure": {"cell": {"a": 3.844, "c": 31.549}, "sites": [["Mg", "1a", 0, 0, 0], ["Mg", "1a", 0, 0, 0.2048], ["Zn", "1a", 0, 0, 0.4055], ["Zn", "1a", 0, 0, 0.6023], ["Zn", "1a", 0, 0, 0.7991], ["Zn", "1b", "1/3", "2/3", 0.1022], ["Zn", "1b", "1/3", "2/3", 0.3071], ["Zn", "1b", "1/3", "2/3", 0.5039], ["Zn", "1b", "1/3", "2/3", 0.7007], ["Zn", "1b", "1/3", "2/3", 0.8974], ["S", "1a", 0, 0, 0.1269], ["S", "1a", 0, 0, 0.3313], ["S", "1a", 0, 0, 0.5281], ["S", "1a", 0, 0, 0.725], ["S", "1a", 0, 0, 0.9221], ["S", "1b", "1/3", "2/3", 0.0283], ["S", "1b", "1/3", "2/3", 0.2331], ["S", "1b", "1/3", "2/3", 0.4297], ["S", "1b", "1/3", "2/3", 0.6266], ["S", "1b", "1/3", "2/3", 0.8233]], "relaxed_in": "r²SCAN", "starting_structure": "a calculated one from the Alexandria database"}, "ground_state": {"method": "r²SCAN", "program": "our DFT code", "energy_above_hull_meV_per_atom": 18, "magnetic_order": "none"}, "notes_on_the_results": {"notes": ["Charges from +1 to −1 were calculated, in a supercell of 180 atoms whose images lie 11.5 Å apart. There, at one mean-value k-point, away from Γ, VASP relaxed ten defect structures with PBEsol, and then, with r²SCAN, the best at each charge that the defect held. A relaxation stops, often at its first step in the second functional, once it is predicted to gain under 4 meV more in the first or 8 meV in the second, and that gain is counted. One that runs out of steps may have up to 50 meV left. The size correction (after Kumagai and Oba) uses a static permittivity of 8.0 to 8.2 by axis. Of two sites it is on the one that is lowest at a charge of −1, by 0.04 eV in PBEsol. Its other charges were started only there, and on another site its levels may differ.", "Its levels in DD-RSH-CAM aren't settled, since the exact exchange reaches too far for a supercell of this shape.", "Counting from the valence-band top, the study from r²SCAN's energies, in HSE06's gap of 3.5 eV, has (0/−1) at 0.48 eV. That puts (0/−1) 2.97 eV below HSE06's conduction-band bottom. That study's energy at a charge of 0 isn't plain r²SCAN's, whose self-interaction tends to spread a carrier. The trapped hole's energy is taken from its orbital, as calculated in the same structure without that carrier.", "These further numbers aren't settled. By DD-RSH-CAM's own states, at +1, 0 and −1, the metastable (0/−1) lies 0.58 eV above the valence-band top, and (+1/−1) lies 0.63 eV above the valence-band top."]}, "run_times": {"this_property": ["Our DFT code, r²SCAN DFPT permittivity and Born charges with their ground state (20 atoms, 49 k-points, further k-points of its own for the field's response): 2.1 min on 16 vCPUs (Intel Xeon).", "Our DFT code, RPA@r²SCAN dielectric matrix at one q-point with its ground state (20 atoms, 4 k-points, 1,685 empty bands, 150 eV screening cutoff): 40 s on 16 vCPUs (AMD EPYC).", "Our DFT code, DD-RSH-CAM single point (20 atoms, 36 k-points): 1.8 min on 16 vCPUs (AMD EPYC).", "Our DFT code, r²SCAN single point (20 atoms, 36 k-points): 17 s on 4 vCPUs (AMD EPYC).", "Our DFT code, HSE06 single point (20 atoms, 36 k-points): 94 s on 16 vCPUs (AMD EPYC).", "Our DFT code, r²SCAN single point with band energies (20 atoms, 64 k-points, bands at 4 k-points): 37 s on 4 vCPUs (AMD EPYC).", "Our DFT code, r²SCAN DFPT Γ-point phonons, permittivity and Born charges with their ground state (20 atoms, 49 k-points, further k-points of its own for the field's response): 2.1 min on 16 vCPUs (AMD EPYC).", "pydefect, finite-size charge corrections, 17 runs: 2 to 12 s each on 4 vCPUs, summing to 76 s.", "Its runs, timed or not, include those on the perfect crystal, and the semilocal search for the defect's structures."]}}